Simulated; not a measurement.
{"material": "amorphous Nb₀.₉Zr₀.₁O₂.₄₅ on 4H-SiC", "family": "amorphous insulators on GaN and silicon carbide", "design": {"channel": "4H-SiC", "host": "Nb", "guest": "Zr", "share": 0.1, "nitrogen": 0}, "what": "one periodic stack of partly crystallised Nb₀.₉Zr₀.₁O₂.₄₅ and 4H-SiC(0001), with two interfaces", "formula": "Nb24Zr3C120H24O78Si120", "method": "Quenched from the melt with the learned potential PET-MAD, and partly relaxed in r²SCAN with the channel's inner planes held. The barriers use this stack's line-up, HSE06 edges for the channel, and dielectric-dependent PBE0 edges for the vibrating glass. The channel is two mirrored halves, whose backs are capped with hydrogen and face each other across a gap.", "check_against_measurements": {"summary": "Barriers for holes were compared with 18 photoemission values from three groups, mostly of simple oxides on GaN. A change of insulator within one group's values was 0.63 eV off, against 1.03 eV for predicting no change, but among the metal oxides alone it was hardly better than predicting no change. Barriers for electrons failed the same check (1.6 eV off, no better than no change), and oxynitrides, the interface's own dipole and the other properties are unchecked.", "properties": {"barrier for holes": {"bar": "missed, with an error in a change of 0.63 eV, where 0.5 was allowed and predicting no change gives 1.03", "least_change_taken_as_resolved": "0.65 eV"}}, "failed": {"barrier for electrons": "an error in a change of 1.63 eV, against a bar of 0.50 and 1.60 for predicting no change"}}, "known_limit": "Against 12 measured cases on GaN and SiC, ten of this method's conduction edges were within about 0.8 eV, as often high as low. MgO's was about 3 eV too low, and that of an oxide of Al and Ti 1.5 eV too high. So a change in the barrier for electrons between insulators was no better than predicting none.", "caveats": ["By our own rule, a cell is partly crystallised if its cations' strongest Bragg peak is over half a perfect crystal's. Glassy ones have 0.15 to 0.4 of it, and some lie between.", "The hybrid's gaps of these glasses can miss those of real films by about 2 eV either way. Silica's is 9.9 eV against a measured 8.9 (Afanas'ev and Stesmans, 2000), and MgO's barriers on GaN are 2.3 eV for holes and 0.1 for electrons, against a measured 1.2 and 2.8 (Supardan and colleagues, 2019)."], "quench_ps": 13.8, "partly_crystallised": true, "strongest_bragg_peak_of_the_cations": 0.585, "barriers_ev": {"electrons": 0.222, "holes": 2.02}, "r2scan_gap_at_one_k_point_ev": 1.988, "largest_force_left_ev_angstrom": 0.136, "structure_from_learned_potential": {"lattice_angstrom": [[9.228, 5.328, 0.0], [-9.228, 5.328, 0.0], [0.0, 0.0, 50.496]], "sites_fractional": [["Si", 0.0031, 0.5048, 0.5426], ["Si", 0.166, 0.834, 0.5418], ["Si", 0.9981, 0.9989, 0.5443], ["Si", 0.1651, 0.3361, 0.5421], ["Si", 0.3342, 0.6722, 0.5422], ["Si", 0.3317, 0.1685, 0.5416], ["Si", 0.5042, 0.5015, 0.5418], ["Si", 0.6628, 0.8337, 0.5426], ["Si", 0.5038, 0.0036, 0.5424], ["Si", 0.6655, 0.3338, 0.542], ["Si", 0.8361, 0.6735, 0.5443], ["Si", 0.8346, 0.1723, 0.5423], ["C", 0.1675, 0.6688, 0.5294], ["C", 0.3346, 0.0022, 0.5308], ["C", 0.1639, 0.1668, 0.5308], ["C", 0.3356, 0.5033, 0.531], ["C", 0.4998, 0.8363, 0.5295], ["C", 0.4995, 0.3335, 0.5293], ["C", 0.6689, 0.6699, 0.5305], ["C", 0.8328, 0.002, 0.5315], ["C", 0.668, 0.1695, 0.5296], ["C", 0.8336, 0.5037, 0.5316], ["C", 0.0005, 0.8362, 0.5302], ["C", 1.0, 0.337, 0.5296], ["Si", 0.1667, 0.6668, 0.4925], ["Si", 0.3336, 0.0003, 0.493], ["Si", 0.1656, 0.1661, 0.4931], ["Si", 0.3338, 0.5007, 0.4931], ["Si", 0.4999, 0.8338, 0.4926], ["Si", 0.4999, 0.3332, 0.4924], ["Si", 0.6674, 0.6674, 0.4931], ["Si", 0.8333, 0.0002, 0.4934], ["Si", 0.6669, 0.167, 0.4926], ["Si", 0.8334, 0.501, 0.4934], ["Si", 0.9997, 0.8337, 0.493], ["Si", 0.9997, 0.334, 0.4926], ["C", 0.1667, 0.5, 0.4805], ["C", 0.3333, 0.8333, 0.4805], ["C", 0.1667, 1.0, 0.4805], ["C", 0.3333, 0.3333, 0.4805], ["C", 0.5, 0.6667, 0.4805], ["C", 0.5, 0.1667, 0.4805], ["C", 0.6667, 0.5, 0.4805], ["C", 0.8333, 0.8333, 0.4805], ["C", 0.6667, 1.0, 0.4805], ["C", 0.8333, 0.3333, 0.4805], ["C", 0.0, 0.6667, 0.4805], ["C", 0.0, 0.1667, 0.4805], ["Si", 0.1667, 0.5, 0.443], ["Si", 0.3333, 0.8333, 0.443], ["Si", 0.1667, 1.0, 0.443], ["Si", 0.3333, 0.3333, 0.443], ["Si", 0.5, 0.6667, 0.443], ["Si", 0.5, 0.1667, 0.443], ["Si", 0.6667, 0.5, 0.443], ["Si", 0.8333, 0.8333, 0.443], ["Si", 0.6667, 1.0, 0.443], ["Si", 0.8333, 0.3333, 0.443], ["Si", 0.0, 0.6667, 0.443], ["Si", 0.0, 0.1667, 0.443], ["C", 0.1667, 0.6667, 0.4305], ["C", 0.3333, 0.0, 0.4305], ["C", 0.1667, 0.1667, 0.4305], ["C", 0.3333, 0.5, 0.4305], ["C", 0.5, 0.8333, 0.4305], ["C", 0.5, 0.3333, 0.4305], ["C", 0.6667, 0.6667, 0.4305], ["C", 0.8333, 0.0, 0.4305], ["C", 0.6667, 0.1667, 0.4305], ["C", 0.8333, 0.5, 0.4305], ["C", 0.0, 0.8333, 0.4305], ["C", 0.0, 0.3333, 0.4305], ["Si", 0.1667, 0.6667, 0.3931], ["Si", 0.3333, 0.0, 0.3931], ["Si", 0.1667, 0.1667, 0.3931], ["Si", 0.3333, 0.5, 0.3931], ["Si", 0.5, 0.8333, 0.3931], ["Si", 0.5, 0.3333, 0.3931], ["Si", 0.6667, 0.6667, 0.3931], ["Si", 0.8333, 0.0, 0.3931], ["Si", 0.6667, 0.1667, 0.3931], ["Si", 0.8333, 0.5, 0.3931], ["Si", 0.0, 0.8333, 0.3931], ["Si", 0.0, 0.3333, 0.3931], ["C", 1.0, 0.5, 0.3808], ["C", 0.1667, 0.8333, 0.3808], ["C", 0.0, 0.0, 0.3808], ["C", 0.1667, 0.3333, 0.3808], ["C", 0.3333, 0.6667, 0.3808], ["C", 0.3333, 0.1667, 0.3808], ["C", 0.5, 0.5, 0.3808], ["C", 0.6667, 0.8333, 0.3808], ["C", 0.5, 1.0, 0.3808], ["C", 0.6667, 0.3333, 0.3808], ["C", 0.8333, 0.6667, 0.3808], ["C", 0.8333, 0.1667, 0.3808], ["Si", 1.0, 0.5, 0.3433], ["Si", 0.1667, 0.8333, 0.3433], ["Si", 0.0, 0.0, 0.3433], ["Si", 0.1667, 0.3333, 0.3433], ["Si", 0.3333, 0.6667, 0.3433], ["Si", 0.3333, 0.1667, 0.3433], ["Si", 0.5, 0.5, 0.3433], ["Si", 0.6667, 0.8333, 0.3433], ["Si", 0.5, 1.0, 0.3433], ["Si", 0.6667, 0.3333, 0.3433], ["Si", 0.8333, 0.6667, 0.3433], ["Si", 0.8333, 0.1667, 0.3433], ["C", 0.1667, 0.6667, 0.3308], ["C", 0.3333, 0.0, 0.3308], ["C", 0.1667, 0.1667, 0.3308], ["C", 0.3333, 0.5, 0.3308], ["C", 0.5, 0.8333, 0.3308], ["C", 0.5, 0.3333, 0.3308], ["C", 0.6667, 0.6667, 0.3308], ["C", 0.8333, 0.0, 0.3308], ["C", 0.6667, 0.1667, 0.3308], ["C", 0.8333, 0.5, 0.3308], ["C", 0.0, 0.8333, 0.3308], ["C", 0.0, 0.3333, 0.3308], ["H", 0.1667, 0.6667, 0.3096], ["H", 0.3333, 0.0, 0.3096], ["H", 0.1667, 0.1667, 0.3096], ["H", 0.3333, 0.5, 0.3096], ["H", 0.5, 0.8333, 0.3096], ["H", 0.5, 0.3333, 0.3096], ["H", 0.6667, 0.6667, 0.3096], ["H", 0.8333, 0.0, 0.3096], ["H", 0.6667, 0.1667, 0.3096], ["H", 0.8333, 0.5, 0.3096], ["H", 0.0, 0.8333, 0.3096], ["H", 0.0, 0.3333, 0.3096], ["Si", 0.0044, 0.5055, 0.0], ["Si", 0.1692, 0.8357, 0.0006], ["Si", 0.0019, 0.0046, 0.9993], ["Si", 0.1678, 0.3377, 0.0004], ["Si", 0.3347, 0.6688, 0.0009], ["Si", 0.3302, 0.1677, 0.9991], ["Si", 0.5, 0.5034, 0.0002], ["Si", 0.6667, 0.8355, 0.0001], ["Si", 0.5003, 0.0009, 0.0016], ["Si", 0.6613, 0.326, 0.9969], ["Si", 0.8302, 0.6705, 0.9978], ["Si", 0.8371, 0.1755, 0.9996], ["C", 0.1689, 0.6701, 0.0132], ["C", 0.3334, 0.0036, 0.0127], ["C", 0.1668, 0.17, 0.0125], ["C", 0.334, 0.5022, 0.013], ["C", 0.5006, 0.8344, 0.013], ["C", 0.4999, 0.334, 0.0109], ["C", 0.6668, 0.6688, 0.0126], ["C", 0.8344, 0.0043, 0.0114], ["C", 0.6676, 0.1686, 0.0125], ["C", 0.8301, 0.4997, 0.0095], ["C", 0.9995, 0.8348, 0.0112], ["C", 0.0029, 0.3385, 0.013], ["Si", 0.167, 0.6671, 0.0502], ["Si", 0.3331, 0.0009, 0.0499], ["Si", 0.1667, 0.1672, 0.0497], ["Si", 0.3333, 0.5002, 0.0501], ["Si", 0.5002, 0.8333, 0.0501], ["Si", 0.5003, 0.3332, 0.0491], ["Si", 0.6669, 0.6669, 0.0497], ["Si", 0.8337, 0.001, 0.0494], ["Si", 0.6672, 0.1677, 0.0497], ["Si", 0.8319, 0.4995, 0.0486], ["Si", 0.9995, 0.8333, 0.0493], ["Si", 0.0006, 0.3342, 0.05], ["C", 0.1667, 0.5, 0.0622], ["C", 0.3333, 0.8333, 0.0622], ["C", 0.1667, 1.0, 0.0622], ["C", 0.3333, 0.3333, 0.0622], ["C", 0.5, 0.6667, 0.0622], ["C", 0.5, 0.1667, 0.0622], ["C", 0.6667, 0.5, 0.0622], ["C", 0.8333, 0.8333, 0.0622], ["C", 0.6667, 1.0, 0.0622], ["C", 0.8333, 0.3333, 0.0622], ["C", 0.0, 0.6667, 0.0622], ["C", 0.0, 0.1667, 0.0622], ["Si", 0.1667, 0.5, 0.0997], ["Si", 0.3333, 0.8333, 0.0997], ["Si", 0.1667, 1.0, 0.0997], ["Si", 0.3333, 0.3333, 0.0997], ["Si", 0.5, 0.6667, 0.0997], ["Si", 0.5, 0.1667, 0.0997], ["Si", 0.6667, 0.5, 0.0997], ["Si", 0.8333, 0.8333, 0.0997], ["Si", 0.6667, 1.0, 0.0997], ["Si", 0.8333, 0.3333, 0.0997], ["Si", 0.0, 0.6667, 0.0997], ["Si", 0.0, 0.1667, 0.0997], ["C", 0.1667, 0.6667, 0.1122], ["C", 0.3333, 0.0, 0.1122], ["C", 0.1667, 0.1667, 0.1122], ["C", 0.3333, 0.5, 0.1122], ["C", 0.5, 0.8333, 0.1122], ["C", 0.5, 0.3333, 0.1122], ["C", 0.6667, 0.6667, 0.1122], ["C", 0.8333, 0.0, 0.1122], ["C", 0.6667, 0.1667, 0.1122], ["C", 0.8333, 0.5, 0.1122], ["C", 0.0, 0.8333, 0.1122], ["C", 0.0, 0.3333, 0.1122], ["Si", 0.1667, 0.6667, 0.1496], ["Si", 0.3333, 0.0, 0.1496], ["Si", 0.1667, 0.1667, 0.1496], ["Si", 0.3333, 0.5, 0.1496], ["Si", 0.5, 0.8333, 0.1496], ["Si", 0.5, 0.3333, 0.1496], ["Si", 0.6667, 0.6667, 0.1496], ["Si", 0.8333, 0.0, 0.1496], ["Si", 0.6667, 0.1667, 0.1496], ["Si", 0.8333, 0.5, 0.1496], ["Si", 0.0, 0.8333, 0.1496], ["Si", 0.0, 0.3333, 0.1496], ["C", 1.0, 0.5, 0.1619], ["C", 0.1667, 0.8333, 0.1619], ["C", 0.0, 0.0, 0.1619], ["C", 0.1667, 0.3333, 0.1619], ["C", 0.3333, 0.6667, 0.1619], ["C", 0.3333, 0.1667, 0.1619], ["C", 0.5, 0.5, 0.1619], ["C", 0.6667, 0.8333, 0.1619], ["C", 0.5, 1.0, 0.1619], ["C", 0.6667, 0.3333, 0.1619], ["C", 0.8333, 0.6667, 0.1619], ["C", 0.8333, 0.1667, 0.1619], ["Si", 1.0, 0.5, 0.1995], ["Si", 0.1667, 0.8333, 0.1995], ["Si", 0.0, 0.0, 0.1995], ["Si", 0.1667, 0.3333, 0.1995], ["Si", 0.3333, 0.6667, 0.1995], ["Si", 0.3333, 0.1667, 0.1995], ["Si", 0.5, 0.5, 0.1995], ["Si", 0.6667, 0.8333, 0.1995], ["Si", 0.5, 1.0, 0.1995], ["Si", 0.6667, 0.3333, 0.1995], ["Si", 0.8333, 0.6667, 0.1995], ["Si", 0.8333, 0.1667, 0.1995], ["C", 0.1667, 0.6667, 0.2119], ["C", 0.3333, 0.0, 0.2119], ["C", 0.1667, 0.1667, 0.2119], ["C", 0.3333, 0.5, 0.2119], ["C", 0.5, 0.8333, 0.2119], ["C", 0.5, 0.3333, 0.2119], ["C", 0.6667, 0.6667, 0.2119], ["C", 0.8333, 0.0, 0.2119], ["C", 0.6667, 0.1667, 0.2119], ["C", 0.8333, 0.5, 0.2119], ["C", 0.0, 0.8333, 0.2119], ["C", 0.0, 0.3333, 0.2119], ["H", 0.1667, 0.6667, 0.2331], ["H", 0.3333, 0.0, 0.2331], ["H", 0.1667, 0.1667, 0.2331], ["H", 0.3333, 0.5, 0.2331], ["H", 0.5, 0.8333, 0.2331], ["H", 0.5, 0.3333, 0.2331], ["H", 0.6667, 0.6667, 0.2331], ["H", 0.8333, 0.0, 0.2331], ["H", 0.6667, 0.1667, 0.2331], ["H", 0.8333, 0.5, 0.2331], ["H", 0.0, 0.8333, 0.2331], ["H", 0.0, 0.3333, 0.2331], ["O", 0.7664, 0.3436, 0.8216], ["O", 0.1847, 0.8321, 0.9683], ["Zr", 0.9787, 0.3599, 0.941], ["O", 0.391, 0.889, 0.9262], ["Nb", 0.6708, 0.1704, 0.6022], ["Nb", 0.8509, 0.0837, 0.9001], ["O", 0.6665, 0.8287, 0.9678], ["Nb", 0.0769, 0.1233, 0.655], ["O", 0.8979, 0.2678, 0.8875], ["O", 0.0882, 0.6157, 0.7441], ["O", 0.8448, 0.0006, 0.8074], ["Nb", 0.1571, 0.6922, 0.6017], ["O", 0.023, 0.8256, 0.7283], ["O", 0.4792, 0.1036, 0.8347], ["O", 0.8805, 0.0495, 0.6579], ["O", 0.3331, 0.8231, 0.6168], ["O", 0.0655, 0.0093, 0.8389], ["O", 0.0895, 0.7224, 0.9183], ["O", 0.1486, 0.5218, 0.6177], ["O", 0.648, 0.318, 0.5746], ["Nb", 0.1158, 0.9813, 0.8741], ["O", 0.4927, 0.5131, 0.9679], ["O", 0.2887, 0.9413, 0.7559], ["O", 0.4317, 0.1994, 0.7229], ["O", 0.5549, 0.6009, 0.6683], ["O", 0.3664, 0.7557, 0.7225], ["O", 0.018, 0.7174, 0.619], ["O", 0.9296, 0.5361, 0.8673], ["O", 0.8, 0.8947, 0.9184], ["Nb", 0.3511, 0.5059, 0.9415], ["O", 0.4055, 0.3907, 0.6221], ["O", 0.8396, 0.3074, 0.6178], ["Nb", 0.5013, 0.8162, 0.6012], ["O", 0.9566, 0.2589, 0.8384], ["O", 0.8158, 0.685, 0.9657], ["O", 0.0219, 0.5156, 0.5749], ["O", 0.2774, 0.9473, 0.8734], ["O", 0.4749, 0.67, 0.6229], ["Nb", 0.4739, 0.3233, 0.5965], ["O", 0.9894, 0.9837, 0.5767], ["O", 0.4967, 0.9958, 0.9697], ["O", 0.1604, 0.8232, 0.574], ["O", 0.7939, 0.8028, 0.6273], ["O", 0.4751, 0.161, 0.9116], ["O", 0.3135, 0.161, 0.9665], ["O", 0.8377, 0.1947, 0.5748], ["O", 0.8467, 0.6957, 0.5764], ["O", 0.1967, 0.5364, 0.9272], ["O", 0.8512, 0.2094, 0.9681], ["O", 0.5139, 0.6492, 0.9237], ["Nb", 0.443, 0.1373, 0.8711], ["O", 0.6374, 0.9961, 0.6183], ["O", 0.1741, 0.3449, 0.9674], ["Nb", 0.7067, 0.7335, 0.9393], ["O", 0.9707, 0.7986, 0.8799], ["O", 0.3358, 0.6933, 0.5746], ["Nb", 0.8286, 0.088, 0.775], ["O", 0.0883, 0.0647, 0.6898], ["Nb", 0.1875, 0.7848, 0.7314], ["Nb", 0.3333, 0.1386, 0.7515], ["O", 0.6547, 0.096, 0.7798], ["Nb", 0.2388, 0.7431, 0.9416], ["O", 0.7605, 0.9966, 0.8652], ["Nb", 0.9107, 0.6097, 0.9019], ["Nb", 0.983, 0.9701, 0.7218], ["O", 0.15, 0.3371, 0.5739], ["O", 0.3356, 0.6658, 0.9681], ["Nb", 0.9218, 0.0726, 0.8417], ["O", 0.7511, 0.6175, 0.9139], ["O", 0.701, 0.1009, 0.9221], ["Nb", 0.8398, 0.3449, 0.8562], ["O", 0.3336, 0.1803, 0.5747], ["O", 0.027, 0.5183, 0.968], ["O", 0.0569, 0.2323, 0.623], ["O", 0.8169, 0.8515, 0.6971], ["O", 0.3063, 0.3369, 0.9248], ["O", 0.289, 0.6015, 0.6675], ["O", 0.4581, 0.2427, 0.7806], ["Zr", 0.5864, 0.2006, 0.8029], ["O", 0.5414, 0.2199, 0.6184], ["O", 0.0154, 0.0984, 0.8795], ["Nb", 0.1628, 0.147, 0.9416], ["O", 0.8759, 0.443, 0.9205], ["Nb", 0.3834, 0.5081, 0.6516], ["Zr", 0.7171, 0.8405, 0.6655], ["O", 0.0088, 0.1893, 0.9269], ["Nb", 0.5602, 0.1211, 0.9394], ["O", 0.226, 0.8251, 0.6907], ["O", 0.6609, 0.2735, 0.8712], ["O", 0.2425, 0.3203, 0.663], ["O", 0.6365, 0.2871, 0.9643], ["O", 0.1456, 0.1132, 0.7433], ["O", 0.0874, 0.9978, 0.6301], ["Nb", 0.3681, 0.7761, 0.6871], ["O", 0.0179, 0.0192, 0.967], ["O", 0.9667, 0.2617, 0.7732], ["O", 0.5582, 0.8847, 0.6737], ["O", 0.5175, 0.4857, 0.5739], ["Nb", 0.0243, 0.3429, 0.6012], ["O", 0.6364, 0.8221, 0.5747], ["O", 0.1528, 0.0335, 0.9146], ["Nb", 0.9433, 0.8404, 0.6057], ["O", 0.8479, 0.9917, 0.744], ["O", 0.5243, 0.0103, 0.5748], ["O", 0.3271, 0.209, 0.8676]]}, "structure_after_r2scan": {"lattice_angstrom": [[9.228, 5.328, 0.0], [-9.228, 5.328, 0.0], [0.0, 0.0, 50.496]], "sites_fractional": [["Si", 0.0026, 0.502, 0.5428], ["Si", 0.1652, 0.8317, 0.5421], ["Si", 0.9978, 0.9963, 0.5443], ["Si", 0.1642, 0.333, 0.5424], ["Si", 0.3335, 0.6696, 0.5423], ["Si", 0.331, 0.1659, 0.5417], ["Si", 0.5035, 0.4989, 0.5421], ["Si", 0.6621, 0.8309, 0.5428], ["Si", 0.5034, 0.001, 0.5427], ["Si", 0.6654, 0.3314, 0.5421], ["Si", 0.8351, 0.6701, 0.544], ["Si", 0.8343, 0.1697, 0.5425], ["C", 0.167, 0.6669, 0.5296], ["C", 0.3341, 0.9999, 0.531], ["C", 0.1636, 0.1648, 0.5309], ["C", 0.3347, 0.5008, 0.5313], ["C", 0.4993, 0.8339, 0.5297], ["C", 0.4992, 0.3313, 0.5294], ["C", 0.668, 0.6674, 0.5306], ["C", 0.8323, 0.9997, 0.5317], ["C", 0.6677, 0.1672, 0.5298], ["C", 0.8333, 0.5011, 0.5316], ["C", 0.0001, 0.8339, 0.5302], ["C", 0.9997, 0.3346, 0.5298], ["Si", 0.1666, 0.6665, 0.4927], ["Si", 0.3336, 0.9998, 0.493], ["Si", 0.1655, 0.1657, 0.4931], ["Si", 0.3336, 0.5003, 0.4932], ["Si", 0.4998, 0.8334, 0.4927], ["Si", 0.4999, 0.3328, 0.4925], ["Si", 0.6672, 0.6669, 0.4931], ["Si", 0.8332, 0.9998, 0.4935], ["Si", 0.6669, 0.1666, 0.4927], ["Si", 0.8334, 0.5004, 0.4934], ["Si", 0.9997, 0.8334, 0.493], ["Si", 0.9997, 0.3336, 0.4927], ["C", 0.1667, 0.5, 0.4805], ["C", 0.3333, 0.8333, 0.4805], ["C", 0.1667, 1.0, 0.4805], ["C", 0.3333, 0.3333, 0.4805], ["C", 0.5, 0.6667, 0.4805], ["C", 0.5, 0.1667, 0.4805], ["C", 0.6667, 0.5, 0.4805], ["C", 0.8333, 0.8333, 0.4805], ["C", 0.6667, 1.0, 0.4805], ["C", 0.8333, 0.3333, 0.4805], ["C", 0.0, 0.6667, 0.4805], ["C", 0.0, 0.1667, 0.4805], ["Si", 0.1667, 0.5, 0.443], ["Si", 0.3333, 0.8333, 0.443], ["Si", 0.1667, 1.0, 0.443], ["Si", 0.3333, 0.3333, 0.443], ["Si", 0.5, 0.6667, 0.443], ["Si", 0.5, 0.1667, 0.443], ["Si", 0.6667, 0.5, 0.443], ["Si", 0.8333, 0.8333, 0.443], ["Si", 0.6667, 1.0, 0.443], ["Si", 0.8333, 0.3333, 0.443], ["Si", 0.0, 0.6667, 0.443], ["Si", 0.0, 0.1667, 0.443], ["C", 0.1667, 0.6667, 0.4305], ["C", 0.3333, 0.0, 0.4305], ["C", 0.1667, 0.1667, 0.4305], ["C", 0.3333, 0.5, 0.4305], ["C", 0.5, 0.8333, 0.4305], ["C", 0.5, 0.3333, 0.4305], ["C", 0.6667, 0.6667, 0.4305], ["C", 0.8333, 0.0, 0.4305], ["C", 0.6667, 0.1667, 0.4305], ["C", 0.8333, 0.5, 0.4305], ["C", 0.0, 0.8333, 0.4305], ["C", 0.0, 0.3333, 0.4305], ["Si", 0.1667, 0.6667, 0.3931], ["Si", 0.3333, 0.0, 0.3931], ["Si", 0.1667, 0.1667, 0.3931], ["Si", 0.3333, 0.5, 0.3931], ["Si", 0.5, 0.8333, 0.3931], ["Si", 0.5, 0.3333, 0.3931], ["Si", 0.6667, 0.6667, 0.3931], ["Si", 0.8333, 0.0, 0.3931], ["Si", 0.6667, 0.1667, 0.3931], ["Si", 0.8333, 0.5, 0.3931], ["Si", 0.0, 0.8333, 0.3931], ["Si", 0.0, 0.3333, 0.3931], ["C", 1.0, 0.5, 0.3808], ["C", 0.1667, 0.8333, 0.3808], ["C", 0.0, 0.0, 0.3808], ["C", 0.1667, 0.3333, 0.3808], ["C", 0.3333, 0.6667, 0.3808], ["C", 0.3333, 0.1667, 0.3808], ["C", 0.5, 0.5, 0.3808], ["C", 0.6667, 0.8333, 0.3808], ["C", 0.5, 1.0, 0.3808], ["C", 0.6667, 0.3333, 0.3808], ["C", 0.8333, 0.6667, 0.3808], ["C", 0.8333, 0.1667, 0.3808], ["Si", 1.0, 0.5, 0.3433], ["Si", 0.1667, 0.8333, 0.3433], ["Si", 0.0, 0.0, 0.3433], ["Si", 0.1667, 0.3333, 0.3433], ["Si", 0.3333, 0.6667, 0.3433], ["Si", 0.3333, 0.1667, 0.3433], ["Si", 0.5, 0.5, 0.3433], ["Si", 0.6667, 0.8333, 0.3433], ["Si", 0.5, 1.0, 0.3433], ["Si", 0.6667, 0.3333, 0.3433], ["Si", 0.8333, 0.6667, 0.3433], ["Si", 0.8333, 0.1667, 0.3433], ["C", 0.1667, 0.6667, 0.3308], ["C", 0.3333, 0.0, 0.3308], ["C", 0.1667, 0.1667, 0.3308], ["C", 0.3333, 0.5, 0.3308], ["C", 0.5, 0.8333, 0.3308], ["C", 0.5, 0.3333, 0.3308], ["C", 0.6667, 0.6667, 0.3308], ["C", 0.8333, 0.0, 0.3308], ["C", 0.6667, 0.1667, 0.3308], ["C", 0.8333, 0.5, 0.3308], ["C", 0.0, 0.8333, 0.3308], ["C", 0.0, 0.3333, 0.3308], ["H", 0.1667, 0.6667, 0.3096], ["H", 0.3333, 0.0, 0.3096], ["H", 0.1667, 0.1667, 0.3096], ["H", 0.3333, 0.5, 0.3096], ["H", 0.5, 0.8333, 0.3096], ["H", 0.5, 0.3333, 0.3096], ["H", 0.6667, 0.6667, 0.3096], ["H", 0.8333, 0.0, 0.3096], ["H", 0.6667, 0.1667, 0.3096], ["H", 0.8333, 0.5, 0.3096], ["H", 0.0, 0.8333, 0.3096], ["H", 0.0, 0.3333, 0.3096], ["Si", 0.0024, 0.4994, 0.9994], ["Si", 0.1684, 0.8314, 0.0002], ["Si", 0.0019, 0.0001, 0.0002], ["Si", 0.1665, 0.3322, 0.0006], ["Si", 0.3329, 0.6637, 0.0007], ["Si", 0.3305, 0.1651, 0.0001], ["Si", 0.4994, 0.5003, 0.0009], ["Si", 0.6658, 0.8319, 1.0], ["Si", 0.5019, 0.0024, 0.0], ["Si", 0.6633, 0.3307, 0.9995], ["Si", 0.8304, 0.6672, 0.9989], ["Si", 0.8334, 0.1717, 0.9995], ["C", 0.1671, 0.6653, 0.0128], ["C", 0.3339, 0.0001, 0.0122], ["C", 0.1661, 0.1664, 0.0131], ["C", 0.3328, 0.4986, 0.013], ["C", 0.4996, 0.8335, 0.0118], ["C", 0.4984, 0.3326, 0.0121], ["C", 0.6661, 0.6665, 0.0129], ["C", 0.8333, 0.0016, 0.0111], ["C", 0.6669, 0.1674, 0.0128], ["C", 0.8329, 0.4998, 0.0107], ["C", 0.9999, 0.8315, 0.0117], ["C", 0.0007, 0.3334, 0.0126], ["Si", 0.1665, 0.6661, 0.0499], ["Si", 0.3335, 0.0001, 0.0497], ["Si", 0.1666, 0.1667, 0.05], ["Si", 0.333, 0.4996, 0.0501], ["Si", 0.4999, 0.8334, 0.0496], ["Si", 0.4996, 0.333, 0.0497], ["Si", 0.6667, 0.6666, 0.0499], ["Si", 0.8333, 0.0005, 0.0493], ["Si", 0.6668, 0.1669, 0.0499], ["Si", 0.8332, 0.5, 0.0491], ["Si", 0.9998, 0.8326, 0.0495], ["Si", 0.0, 0.3332, 0.0498], ["C", 0.1667, 0.5, 0.0622], ["C", 0.3333, 0.8333, 0.0622], ["C", 0.1667, 1.0, 0.0622], ["C", 0.3333, 0.3333, 0.0622], ["C", 0.5, 0.6667, 0.0622], ["C", 0.5, 0.1667, 0.0622], ["C", 0.6667, 0.5, 0.0622], ["C", 0.8333, 0.8333, 0.0622], ["C", 0.6667, 1.0, 0.0622], ["C", 0.8333, 0.3333, 0.0622], ["C", 0.0, 0.6667, 0.0622], ["C", 0.0, 0.1667, 0.0622], ["Si", 0.1667, 0.5, 0.0997], ["Si", 0.3333, 0.8333, 0.0997], ["Si", 0.1667, 1.0, 0.0997], ["Si", 0.3333, 0.3333, 0.0997], ["Si", 0.5, 0.6667, 0.0997], ["Si", 0.5, 0.1667, 0.0997], ["Si", 0.6667, 0.5, 0.0997], ["Si", 0.8333, 0.8333, 0.0997], ["Si", 0.6667, 1.0, 0.0997], ["Si", 0.8333, 0.3333, 0.0997], ["Si", 0.0, 0.6667, 0.0997], ["Si", 0.0, 0.1667, 0.0997], ["C", 0.1667, 0.6667, 0.1122], ["C", 0.3333, 0.0, 0.1122], ["C", 0.1667, 0.1667, 0.1122], ["C", 0.3333, 0.5, 0.1122], ["C", 0.5, 0.8333, 0.1122], ["C", 0.5, 0.3333, 0.1122], ["C", 0.6667, 0.6667, 0.1122], ["C", 0.8333, 0.0, 0.1122], ["C", 0.6667, 0.1667, 0.1122], ["C", 0.8333, 0.5, 0.1122], ["C", 0.0, 0.8333, 0.1122], ["C", 0.0, 0.3333, 0.1122], ["Si", 0.1667, 0.6667, 0.1496], ["Si", 0.3333, 0.0, 0.1496], ["Si", 0.1667, 0.1667, 0.1496], ["Si", 0.3333, 0.5, 0.1496], ["Si", 0.5, 0.8333, 0.1496], ["Si", 0.5, 0.3333, 0.1496], ["Si", 0.6667, 0.6667, 0.1496], ["Si", 0.8333, 0.0, 0.1496], ["Si", 0.6667, 0.1667, 0.1496], ["Si", 0.8333, 0.5, 0.1496], ["Si", 0.0, 0.8333, 0.1496], ["Si", 0.0, 0.3333, 0.1496], ["C", 1.0, 0.5, 0.1619], ["C", 0.1667, 0.8333, 0.1619], ["C", 0.0, 0.0, 0.1619], ["C", 0.1667, 0.3333, 0.1619], ["C", 0.3333, 0.6667, 0.1619], ["C", 0.3333, 0.1667, 0.1619], ["C", 0.5, 0.5, 0.1619], ["C", 0.6667, 0.8333, 0.1619], ["C", 0.5, 1.0, 0.1619], ["C", 0.6667, 0.3333, 0.1619], ["C", 0.8333, 0.6667, 0.1619], ["C", 0.8333, 0.1667, 0.1619], ["Si", 1.0, 0.5, 0.1995], ["Si", 0.1667, 0.8333, 0.1995], ["Si", 0.0, 0.0, 0.1995], ["Si", 0.1667, 0.3333, 0.1995], ["Si", 0.3333, 0.6667, 0.1995], ["Si", 0.3333, 0.1667, 0.1995], ["Si", 0.5, 0.5, 0.1995], ["Si", 0.6667, 0.8333, 0.1995], ["Si", 0.5, 1.0, 0.1995], ["Si", 0.6667, 0.3333, 0.1995], ["Si", 0.8333, 0.6667, 0.1995], ["Si", 0.8333, 0.1667, 0.1995], ["C", 0.1667, 0.6667, 0.2119], ["C", 0.3333, 0.0, 0.2119], ["C", 0.1667, 0.1667, 0.2119], ["C", 0.3333, 0.5, 0.2119], ["C", 0.5, 0.8333, 0.2119], ["C", 0.5, 0.3333, 0.2119], ["C", 0.6667, 0.6667, 0.2119], ["C", 0.8333, 0.0, 0.2119], ["C", 0.6667, 0.1667, 0.2119], ["C", 0.8333, 0.5, 0.2119], ["C", 0.0, 0.8333, 0.2119], ["C", 0.0, 0.3333, 0.2119], ["H", 0.1667, 0.6667, 0.2331], ["H", 0.3333, 0.0, 0.2331], ["H", 0.1667, 0.1667, 0.2331], ["H", 0.3333, 0.5, 0.2331], ["H", 0.5, 0.8333, 0.2331], ["H", 0.5, 0.3333, 0.2331], ["H", 0.6667, 0.6667, 0.2331], ["H", 0.8333, 0.0, 0.2331], ["H", 0.6667, 0.1667, 0.2331], ["H", 0.8333, 0.5, 0.2331], ["H", 0.0, 0.8333, 0.2331], ["H", 0.0, 0.3333, 0.2331], ["O", 0.7513, 0.2524, 0.8252], ["O", 0.1822, 0.8221, 0.968], ["Zr", 0.9794, 0.3385, 0.9389], ["O", 0.3536, 0.8221, 0.923], ["Nb", 0.6691, 0.1641, 0.6022], ["Nb", 0.8475, 0.0555, 0.9027], ["O", 0.6632, 0.8182, 0.9676], ["Nb", 0.0753, 0.1099, 0.6556], ["O", 0.929, 0.2612, 0.8945], ["O", 0.0487, 0.5411, 0.7358], ["O", 0.8577, 0.9682, 0.8114], ["Nb", 0.1569, 0.6855, 0.6014], ["O", 0.9993, 0.772, 0.7247], ["O", 0.4608, 0.0318, 0.8399], ["O", 0.8784, 0.0349, 0.6587], ["O", 0.3322, 0.8146, 0.6173], ["O", 0.0772, 0.9733, 0.8428], ["O", 0.0392, 0.6409, 0.9209], ["O", 0.1465, 0.5152, 0.6177], ["O", 0.6485, 0.3141, 0.5748], ["Nb", 0.1025, 0.9242, 0.8783], ["O", 0.4951, 0.5073, 0.9682], ["O", 0.2347, 0.8443, 0.7593], ["O", 0.4142, 0.0815, 0.7257], ["O", 0.5519, 0.584, 0.6687], ["O", 0.3433, 0.7094, 0.7207], ["O", 0.0174, 0.71, 0.619], ["O", 0.8784, 0.4633, 0.8698], ["O", 0.8022, 0.8663, 0.9194], ["Nb", 0.3472, 0.4852, 0.9415], ["O", 0.4022, 0.3801, 0.6216], ["O", 0.8379, 0.3008, 0.6182], ["Nb", 0.5018, 0.8096, 0.6014], ["O", 0.0012, 0.2448, 0.8419], ["O", 0.8139, 0.6751, 0.9666], ["O", 0.0207, 0.5101, 0.5752], ["O", 0.2571, 0.8823, 0.8784], ["O", 0.481, 0.6687, 0.6241], ["Nb", 0.4749, 0.3175, 0.5957], ["O", 0.9899, 0.9799, 0.5768], ["O", 0.5152, 0.0176, 0.9675], ["O", 0.1579, 0.8198, 0.5744], ["O", 0.7944, 0.7958, 0.6259], ["O", 0.4873, 0.1355, 0.9166], ["O", 0.3134, 0.1565, 0.9677], ["O", 0.837, 0.189, 0.5752], ["O", 0.8443, 0.6881, 0.5763], ["O", 0.1877, 0.5036, 0.9273], ["O", 0.8342, 0.1992, 0.9673], ["O", 0.5064, 0.6321, 0.9239], ["Nb", 0.4312, 0.0669, 0.8767], ["O", 0.6354, 0.9896, 0.6189], ["O", 0.1709, 0.3315, 0.9678], ["Nb", 0.6961, 0.7096, 0.941], ["O", 0.9484, 0.7426, 0.8827], ["O", 0.3346, 0.6878, 0.575], ["Nb", 0.8075, 0.0178, 0.7778], ["O", 0.0808, 0.0416, 0.6903], ["Nb", 0.1545, 0.7197, 0.7287], ["Nb", 0.3131, 0.0477, 0.7541], ["O", 0.6197, 0.9885, 0.7856], ["Nb", 0.2129, 0.7054, 0.9427], ["O", 0.778, 0.028, 0.8651], ["Nb", 0.8666, 0.5455, 0.9035], ["Nb", 0.9738, 0.9277, 0.7208], ["O", 0.1483, 0.3298, 0.5745], ["O", 0.3288, 0.6489, 0.968], ["Nb", 0.9484, 0.0558, 0.844], ["O", 0.721, 0.5712, 0.9166], ["O", 0.703, 0.0637, 0.9229], ["Nb", 0.8298, 0.2737, 0.8598], ["O", 0.3322, 0.1739, 0.5748], ["O", 0.0205, 0.4994, 0.9672], ["O", 0.0538, 0.2276, 0.6248], ["O", 0.8084, 0.8295, 0.6958], ["O", 0.3055, 0.3143, 0.9256], ["O", 0.2835, 0.5839, 0.6662], ["O", 0.4408, 0.1486, 0.7833], ["Zr", 0.5661, 0.1106, 0.8072], ["O", 0.5391, 0.2121, 0.6183], ["O", 0.0021, 0.0427, 0.8824], ["Nb", 0.164, 0.1234, 0.9424], ["O", 0.8089, 0.3651, 0.9245], ["Nb", 0.3824, 0.4914, 0.6516], ["Zr", 0.7113, 0.8264, 0.6639], ["O", 0.0065, 0.1598, 0.9295], ["Nb", 0.62, 0.1653, 0.9418], ["O", 0.2102, 0.7919, 0.6895], ["O", 0.652, 0.1896, 0.8751], ["O", 0.2453, 0.306, 0.6643], ["O", 0.6434, 0.3115, 0.9673], ["O", 0.142, 0.0517, 0.744], ["O", 0.0862, 0.9889, 0.6304], ["Nb", 0.3606, 0.7555, 0.6859], ["O", 0.0197, 0.0053, 0.9681], ["O", 0.9156, 0.2003, 0.7749], ["O", 0.5553, 0.8696, 0.6745], ["O", 0.5165, 0.4823, 0.5742], ["Nb", 0.0225, 0.3343, 0.6015], ["O", 0.6364, 0.817, 0.575], ["O", 0.1486, 0.9938, 0.9174], ["Nb", 0.9444, 0.8327, 0.6046], ["O", 0.8448, 0.9357, 0.7467], ["O", 0.5239, 0.0057, 0.5751], ["O", 0.3296, 0.1526, 0.8728]]}, "definitions": "The barrier for holes is the channel's valence edge less the insulator's, and that for electrons is the insulator's conduction edge less the channel's. By our own rule, the glass's valence edge passes over one filled level for every 20 anions, which in oxides usually puts it 0.2 to 0.7 eV under the highest, and with nitrogen can put it further. Its conduction edge passes over up to as many empty levels that are spread over fewer than ten atoms.", "run_times": ["r²SCAN and HSE06 on the channel's crystal (8 atoms): 8 s on 16 vCPUs (Intel Xeon).", "melt, quench and vibrations of the glass with PET-MAD, 6 runs (100 atoms): 1,898 to 2,114 s each on 4 vCPUs (AMD EPYC).", "r²SCAN relaxation of the glass in the DFT code, 6 runs (100 atoms): 199 to 458 s each on 16 vCPUs (AMD EPYC).", "levels of the glass in the DFT code, once with HSE06 and twice with dielectric-dependent PBE0, 6 runs (100 atoms): 321 to 491 s each on 16 vCPUs (AMD EPYC, Intel Xeon).", "melt and quench of the insulator on the channel with PET-MAD, 10 runs (273 atoms): 690 to 1,683 s each on 16 vCPUs (AMD EPYC, Intel Xeon).", "r²SCAN relaxation of the stack in the DFT code, 10 runs (369 atoms): 214 to 602 s each on 16 vCPUs (AMD EPYC, Intel Xeon)."]}